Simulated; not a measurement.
{"formula": "Mg3In2Al", "space_group": "Cmmm", "property": "Bader charges", "method": {"name": "r²SCAN, with Bader's analysis of the density", "program": "our DFT code", "known_error": "In our tests on over 100 crystals, our DFT code's and VASP's mean charges of an element differed by 0.01 e in the median, and by about 0.3 e at most, in perchlorates, where our DFT code's match a calculation with all the electrons."}, "notes": ["A Bader charge is not an oxidation state: in a salt it's usually smaller, and in an alloy it also counts how the atoms share the space.", "Our own script averages the atoms' charges, and gives any maximum of the density on a bond between two like atoms of a non-metal or metalloid to those atoms.", "Electrons between the atoms, as in an electride, count as an atom's unless the density has a maximum there."], "values": {"mean_charges_e": {"Mg": 1.45, "In": -1.58, "Al": -1.19}, "mean_basin_volumes_Å3": {"Mg": 7.7, "In": 37.0, "Al": 31.2}}, "structure": {"cell": {"a": 4.429, "b": 13.299, "c": 4.354}, "sites": [["Mg", "2a", 0, 0, 0], ["Mg", "4i", 0, 0.3365, 0], ["In", "4j", 0, 0.161, 0.5], ["Al", "2c", 0.5, 0, 0.5]], "relaxed_in": "r²SCAN", "starting_structure": "a calculated one from the Alexandria database"}, "ground_state": {"method": "r²SCAN", "program": "our DFT code", "energy_above_hull_meV_per_atom": 36, "magnetic_order": "none"}, "run_times": {"this_property": ["Our DFT code, r²SCAN single point with Bader charges (6 atoms, 672 k-points): 18 s on 4 vCPUs (AMD EPYC)."]}}